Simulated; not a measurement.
{"formula": "Zr2Au2Ga3", "space_group": "Cmcm", "property": "plasma frequency and Fermi velocity", "method": {"name": "r²SCAN", "program": "The DFT code and BoltzTraP2 26.3.1", "known_error": "In our tests on 28 metals, its plasma frequencies missed the measured ones by 13% in the median and were mostly too high, most of all in the magnets Fe and FeSn, at 1.7 and 2.6 times the measured."}, "notes": ["BoltzTraP2 interpolated the bands from 965 irreducible k-points. The sums over the Fermi surface are at 300 K, without spin–orbit coupling. The plasma frequency is Drude's, unscreened. All electrons are taken to have one mean free path λ, which isn't calculated. Correlations that make electrons heavier are left out."], "structure": {"cell": {"a": 4.408, "b": 18.898, "c": 6.121}, "sites": [["Zr", "4c", 0, 0.0266, 0.25], ["Zr", "4c", 0, 0.8578, 0.25], ["Au", "8f", 0, 0.2967, 0.0027], ["Ga", "4c", 0, 0.1777, 0.25], ["Ga", "8f", 0, 0.4347, 0.041]], "relaxed_in": "r²SCAN", "starting_structure": "a calculated one from the Alexandria database"}, "values": {"plasma_frequency_eV": 2.88, "rms_fermi_velocity_1e5_m_per_s": 3.88, "resistivity_times_mean_free_path_1e-16_ohm_m2": 26.7, "lowest_plasma_frequency_eV": 2.67, "highest_plasma_frequency_eV": 3.05, "resistivity_times_mean_free_path_along_best_axis_1e-16_ohm_m2": 22.3, "resistivity_times_mean_free_path_along_worst_axis_1e-16_ohm_m2": 30.0}, "ground_state": {"method": "r²SCAN", "program": "dft", "energy_above_hull_meV_per_atom": 101, "magnetic_order": "none"}, "notes_on_the_results": {"notes": ["The plasma frequency is 3.05 eV along c, 2.90 along a and 2.67 along b, with a root mean square of 2.88. On their own k-mesh, these sums have 0.38 states per eV and atom at the Fermi level.", "The resistivity times λ is 22.3 × 10⁻¹⁶ Ω m² along c, 29.2 along a and 30.0 along b, with a harmonic mean of 26.7."]}, "run_times": {"this_property": ["r²SCAN single point with band energies, 7 runs (14 atoms, 216 k-points): from 14 s (bands at 375 k-points) to 60 s (bands at 965 k-points) on 16 vCPUs, summing to 3.4 min.", "BoltzTraP2, band interpolation and Boltzmann transport, 4 runs (14 atoms, 6 bands): from 3 s (62 irreducible k-points) to 7 s (965 irreducible k-points) on 4 vCPUs (AMD EPYC), summing to 18 s.", "Together these used 56 vCPU-minutes."]}}